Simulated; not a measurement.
{"material": "ZrRuSi on ZnO(0001)", "family": "contacts to zinc oxide and gallium oxide", "design": {"semiconductor": "ZnO", "face": "(0001)", "contact": "ZrRuSi"}, "name": "ZrRuSi on ZnO(0001)", "semiconductor": "ZnO", "semiconductor_face": "(0001)", "contact": "ZrRuSi", "contact_structure": "relaxed from COD 1527597", "contact_space_group": "P-62m", "spin": "none, so any magnetic order is left out", "terminating_element": null, "segregated_element": null, "method": "Periodic cells of alternating semiconductor and contact, each with two interfaces and its own orientation of the contact, which takes the strain. The learned potential PET-MAD chose each cell's endings and arrangement. Our DFT code then relaxed all but the semiconductor's middle in r²SCAN (PAW, 480 eV). A barrier joins r²SCAN's Fermi level to the bulk's HSE06 band edges through the electrostatic potential in that middle, with spin–orbit coupling in the valence edge. It is the named face's, and the interface energy is the mean of that face's and the opposite one's. The interface energy is against the bulk semiconductor and the strained contact, whose strain energy is the learned potential's, at the chemical potentials given, which are in the middle of any range that is left free, and against the pure element for any added atoms. That with no reservoir has each cell at the potentials that favour it least, of those that the two crystals allow. A relaxation has settled once its forces are under 0.12 eV/Å and the next step promises under 0.03 eV, or once they are under 0.35 eV/Å and two steps have gained under 0.03 eV.", "check_against_measurements": {"summary": "This method failed its comparison with measurements on such contacts. Against published electron barriers of 28 contacts on ZnO and β-Ga₂O₃, it was 0.57 eV off (root mean square), and 0.28 eV too low on average. The difference between two contacts was 0.75 eV off, which is worse than the 0.25 eV of predicting none, as it makes barriers vary with the metal far more than measured ones do. Compounds and interface energies are unchecked. That comparison came before the search was made to favour stoichiometric faces, and a rerun of most of its cases was still worse than predicting none. The calculated gaps of ZnO and β-Ga₂O₃ are only 2.50 and 4.19 eV, against a measured 3.35 (as quoted in Allen's thesis, University of Canterbury, 2008) and 4.88 (as quoted by Mock et al., Physical Review B 96, 245205, 2017), so hole barriers are probably too low. So these values are this method's, and aren't known to be a real contact's.", "properties": {}}, "notes": ["on this polar face the barrier is rough, as the potential's slope in the semiconductor's middle is followed in a straight line to the face", "every interface is clean and at 0 K; the search lets the outer 3 to 4 Å of each crystal mix, which for a reactive metal can take up most or all of the contact, as that may be only 11 Å thick", "the search is short and can miss the lowest arrangement, and the barriers have no image lowering or band bending", "the k-mesh is shifted to leave out the zone's centre, so states at a band's very edge aren't sampled; a negative barrier means that the Fermi level lies in the band, and its size is rough", "VASP supplied the band edges' small steps from the k-mesh to the true extrema, and the spin–orbit shift", "in choosing the cells, any more or less O than a stoichiometric face has was priced at whichever end of the semiconductor's range of chemical potentials favours it least", "the search could add or remove outer atoms, so the element that meets the contact needn't be the one that usually ends this face"], "caution": "Some of these results are doubtful; see the notes after them.", "electron_barrier_eV": -1.01, "hole_barrier_eV": 3.51, "hse06_band_gap_eV": 2.5, "interface_energy_J_per_m2": -2.19, "interface_energy_with_no_reservoir_J_per_m2": 1.41, "values_are": "means over the cells", "cells_without_a_result": 0, "barrier_standard_error_eV": 0.2, "barrier_standard_error_is": "from these cells' scatter", "chemical_potentials_against_the_elements_eV": {"Zn": -1.64, "O": -1.64, "Zr": -0.99, "Ru": -0.99, "Si": -0.99}, "cells": [{"contact_face": "(0001)", "contact_strains_percent": [-3.0, -3.0], "area_angstrom2": 36.3, "formula": "O39Ru9Si9Zn32Zr12", "electron_barrier_eV": -0.81, "hole_barrier_eV": 3.31, "interface_energy_J_per_m2": -2.87, "rough_electron_barrier_at_the_opposite_face_eV": -0.03, "k_mesh": [6, 6, 1], "largest_force_eV_per_angstrom": 0.106, "relaxation_settled": true, "thickest_mixed_layer_angstrom": 0.0, "contact_atoms": 30, "contact_atoms_over_3.6_angstrom_from_the_semiconductors": 13, "structure_from_the_learned_potential": {"lattice_angstrom": [[6.478, 0.0, 0.0], [-3.239, 5.61, 0.0], [-0.665, 1.454, 35.455]], "species": ["Si", "Si", "Ru", "Ru", "Ru", "Zr", "Zr", "Zr", "Si", "O", "O", "O", "O", "O", "O", "Zn", "Zn", "Zn", "Zn", "O", "O", "O", "O", "Zn", "Zn", "Zn", "Zn", "O", "O", "O", "O", "Zn", "Zn", "Zn", "Zn", "O", "O", "O", "O", "Zn", "Zn", "Zn", "Zn", "O", "O", "O", "O", "Zn", "Zn", "Zn", "Zn", "O", "O", "O", "O", "Zn", "Zn", "Zn", "Zn", "O", "O", "O", "O", "Zn", "Zn", "Zn", "Zn", "Zn", "Zn", "O", "Zn", "O", "Zn", "O", "O", "O", "O", "O", "O", "Zr", "Zr", "O", "Zr", "Ru", "Ru", "Ru", "Si", "Si", "Zr", "Zr", "Zr", "Si", "Ru", "Si", "Si", "Ru", "Ru", "Zr", "Zr", "Zr", "Si"], "cartesian_positions_angstrom": [[0.108, 3.837, -15.056], [3.346, 1.933, -14.937], [0.875, 1.476, -14.849], [-2.331, 4.31, -14.607], [4.987, 0.077, -14.59], [1.911, 3.221, -12.977], [-1.302, 2.505, -12.984], [2.862, 0.043, -12.933], [3.247, 5.561, -12.776], [1.061, 1.298, -12.672], [0.093, 3.807, -12.258], [3.168, 5.516, -10.996], [4.88, 2.67, -10.809], [3.116, 0.132, -10.757], [1.804, 2.898, -10.735], [0.158, 1.917, -10.179], [-1.629, 4.57, -10.165], [1.486, 4.731, -10.124], [3.281, 1.908, -9.989], [0.033, 1.857, -8.229], [-1.639, 4.652, -8.221], [1.595, 4.703, -8.181], [3.25, 1.876, -8.065], [3.234, 5.606, -7.524], [1.617, 2.832, -7.497], [-1.574, 2.791, -7.498], [-0.038, 5.598, -7.488], [-0.001, 0.001, -5.57], [4.87, 2.805, -5.548], [-0.01, 5.607, -5.538], [1.616, 2.814, -5.545], [1.617, 4.682, -4.891], [3.24, 1.874, -4.898], [-1.629, 4.672, -4.888], [0.007, 1.865, -4.888], [1.619, 4.675, -2.929], [3.239, 1.87, -2.929], [-1.619, 4.675, -2.929], [0.0, 1.87, -2.929], [0.0, 0.0, -2.296], [4.858, 2.805, -2.296], [0.0, 5.61, -2.296], [1.619, 2.805, -2.296], [0.0, 0.0, -0.316], [4.858, 2.805, -0.316], [0.0, 5.61, -0.316], [1.619, 2.805, -0.316], [1.619, 4.675, 0.316], [3.239, 1.87, 0.316], [-1.619, 4.675, 0.316], [0.0, 1.87, 0.316], [1.619, 4.675, 2.296], [3.239, 1.87, 2.296], [-1.619, 4.675, 2.296], [0.0, 1.87, 2.296], [0.0, 0.0, 2.929], [4.858, 2.805, 2.929], [0.0, 5.61, 2.929], [1.619, 2.805, 2.929], [-0.012, 0.019, 4.927], [4.878, 2.78, 4.97], [-0.015, 5.58, 4.93], [1.621, 2.85, 4.94], [1.625, 4.712, 5.559], [3.212, 1.847, 5.421], [-1.656, 4.674, 5.478], [0.052, 1.861, 5.523], [4.862, 2.702, 7.733], [0.033, 0.037, 8.345], [3.207, 1.811, 7.437], [1.718, 2.916, 8.102], [0.108, 1.883, 7.6], [-0.111, 5.57, 8.036], [-1.734, 4.609, 7.5], [1.628, 4.8, 7.592], [-0.524, 5.281, 9.96], [2.62, 3.334, 9.886], [0.252, 0.05, 10.454], [0.258, 2.968, 10.719], [-1.827, 3.686, 10.863], [1.398, 4.911, 10.885], [4.253, 1.533, 10.698], [1.993, 1.518, 10.899], [0.241, 0.122, 12.73], [0.247, 2.913, 12.83], [4.3, 1.508, 12.811], [-0.579, 5.25, 12.944], [2.69, 3.397, 12.94], [1.311, 4.771, 14.798], [-1.926, 3.88, 14.811], [2.156, 1.519, 14.8], [-0.557, 1.482, 14.709], [0.214, 2.88, 16.694], [-0.564, 5.261, 16.69], [2.674, 3.397, 16.685], [4.343, 1.529, 16.741], [0.22, 0.172, 16.761], [1.308, 4.748, 18.569], [-1.934, 3.878, 18.581], [2.152, 1.54, 18.563], [-0.597, 1.5, 18.773]]}, "structure_relaxed_in_r2scan": {"lattice_angstrom": [[6.478, 0.0, 0.0], [-3.239, 5.61, 0.0], [-0.695, 1.43, 35.427]], "species": ["Si", "Si", "Ru", "Ru", "Ru", "Zr", "Zr", "Zr", "Si", "O", "O", "O", "O", "O", "O", "Zn", "Zn", "Zn", "Zn", "O", "O", "O", "O", "Zn", "Zn", "Zn", "Zn", "O", "O", "O", "O", "Zn", "Zn", "Zn", "Zn", "O", "O", "O", "O", "Zn", "Zn", "Zn", "Zn", "O", "O", "O", "O", "Zn", "Zn", "Zn", "Zn", "O", "O", "O", "O", "Zn", "Zn", "Zn", "Zn", "O", "O", "O", "O", "Zn", "Zn", "Zn", "Zn", "Zn", "Zn", "O", "Zn", "O", "Zn", "O", "O", "O", "O", "O", "O", "Zr", "Zr", "O", "Zr", "Ru", "Ru", "Ru", "Si", "Si", "Zr", "Zr", "Zr", "Si", "Ru", "Si", "Si", "Ru", "Ru", "Zr", "Zr", "Zr", "Si"], "cartesian_positions_angstrom": [[0.117, 3.857, -14.996], [3.379, 1.953, -14.874], [0.905, 1.48, -14.862], [-2.304, 4.302, -14.585], [4.991, 0.07, -14.594], [1.903, 3.214, -12.943], [-1.273, 2.496, -12.96], [2.844, 0.086, -12.938], [3.256, 5.563, -12.776], [0.989, 1.331, -12.629], [0.081, 3.852, -12.22], [3.158, 5.454, -11.007], [4.905, 2.638, -10.774], [3.085, 0.141, -10.717], [1.783, 2.901, -10.67], [0.166, 1.885, -10.18], [-1.63, 4.544, -10.182], [1.448, 4.744, -10.136], [3.279, 1.916, -9.993], [0.041, 1.841, -8.216], [-1.64, 4.635, -8.217], [1.588, 4.705, -8.174], [3.254, 1.874, -8.046], [3.236, 5.59, -7.532], [1.621, 2.832, -7.513], [-1.565, 2.778, -7.506], [-0.046, 5.596, -7.501], [-0.0, -0.006, -5.563], [4.875, 2.799, -5.541], [-0.013, 5.603, -5.535], [1.616, 2.812, -5.543], [1.614, 4.68, -4.901], [3.24, 1.872, -4.911], [-1.628, 4.666, -4.896], [0.011, 1.86, -4.898], [1.619, 4.675, -2.929], [3.239, 1.87, -2.929], [-1.619, 4.675, -2.929], [0.0, 1.87, -2.929], [0.0, 0.0, -2.296], [4.858, 2.805, -2.296], [0.0, 5.61, -2.296], [1.619, 2.805, -2.296], [0.0, 0.0, -0.316], [4.858, 2.805, -0.316], [0.0, 5.61, -0.316], [1.619, 2.805, -0.316], [1.619, 4.675, 0.316], [3.239, 1.87, 0.316], [-1.619, 4.675, 0.316], [0.0, 1.87, 0.316], [1.619, 4.675, 2.296], [3.239, 1.87, 2.296], [-1.619, 4.675, 2.296], [0.0, 1.87, 2.296], [0.0, 0.0, 2.929], [4.858, 2.805, 2.929], [0.0, 5.61, 2.929], [1.619, 2.805, 2.929], [-0.0, 0.012, 4.911], [4.889, 2.765, 4.952], [-0.013, 5.571, 4.918], [1.632, 2.848, 4.926], [1.634, 4.715, 5.572], [3.22, 1.84, 5.443], [-1.651, 4.659, 5.498], [0.069, 1.854, 5.546], [4.875, 2.674, 7.769], [0.046, 0.03, 8.369], [3.209, 1.802, 7.446], [1.73, 2.928, 8.114], [0.129, 1.878, 7.604], [-0.119, 5.556, 8.046], [-1.74, 4.582, 7.506], [1.633, 4.811, 7.588], [-0.522, 5.289, 9.961], [2.616, 3.329, 9.886], [0.241, 0.052, 10.435], [0.251, 2.966, 10.712], [-1.812, 3.679, 10.863], [1.4, 4.924, 10.905], [4.25, 1.539, 10.736], [1.974, 1.523, 10.918], [0.236, 0.117, 12.77], [0.244, 2.93, 12.838], [4.285, 1.518, 12.856], [-0.593, 5.256, 12.945], [2.677, 3.414, 12.944], [1.285, 4.764, 14.816], [-1.936, 3.908, 14.82], [2.16, 1.54, 14.801], [-0.549, 1.495, 14.693], [0.216, 2.914, 16.702], [-0.579, 5.291, 16.71], [2.671, 3.41, 16.706], [4.332, 1.556, 16.722], [0.216, 0.188, 16.773], [1.291, 4.737, 18.598], [-1.931, 3.881, 18.601], [2.144, 1.555, 18.602], [-0.606, 1.49, 18.747]]}}, {"contact_face": "(10-10)", "contact_strains_percent": [1.2, -3.0], "area_angstrom2": 72.7, "formula": "O73Ru18Si18Zn64Zr26", "electron_barrier_eV": -1.21, "hole_barrier_eV": 3.71, "interface_energy_J_per_m2": -1.51, "rough_electron_barrier_at_the_opposite_face_eV": 0.47, "depth_of_the_deepest_atom_whose_bonding_differs_from_the_bulks_angstrom": 5.5, "k_mesh": [4, 2, 1], "largest_force_eV_per_angstrom": 0.116, "relaxation_settled": true, "thickest_mixed_layer_angstrom": 1.6, "contact_atoms": 62, "contact_atoms_over_3.6_angstrom_from_the_semiconductors": 31, "structure_from_the_learned_potential": {"lattice_angstrom": [[6.478, 0.0, 0.0], [0.0, 11.219, 0.0], [-0.628, -4.253, 36.634]], "species": ["Ru", "Ru", "Ru", "Si", "Si", "Si", "Zr", "Zr", "Zr", "O", "O", "O", "Zr", "Zr", "Zr", "O", "O", "O", "O", "O", "O", "Zn", "Zn", "Zn", "Zn", "Zn", "Zn", "Zn", "Zn", "O", "O", "O", "O", "O", "O", "O", "O", "Zn", "Zn", "Zn", "Zn", "Zn", "Zn", "Zn", "Zn", "O", "O", "O", "O", "O", "O", "O", "O", "Zn", "Zn", "Zn", "Zn", "Zn", "Zn", "Zn", "Zn", "O", "O", "O", "O", "O", "O", "O", "O", "Zn", "Zn", "Zn", "Zn", "Zn", "Zn", "Zn", "Zn", "O", "O", "O", "O", "O", "O", "O", "O", "Zn", "Zn", "Zn", "Zn", "Zn", "Zn", "Zn", "Zn", "O", "O", "O", "O", "O", "O", "O", "O", "Zn", "Zn", "Zn", "Zn", "Zn", "Zn", "Zn", "Zn", "O", "O", "O", "O", "O", "O", "O", "O", "Zn", "Zn", "Zn", "Zn", "Zn", "Zn", "Zn", "Zn", "Zn", "Zn", "Zn", "Zn", "O", "O", "Zn", "Zn", "O", "Zn", "O", "O", "O", "O", "Zn", "Zr", "Zr", "O", "O", "O", "O", "O", "O", "O", "Zr", "Zr", "Zr", "O", "O", "Zr", "Zr", "Zr", "Si", "Si", "Si", "Ru", "Ru", "Ru", "Si", "Si", "Si", "Ru", "Ru", "Ru", "Zr", "Zr", "Zr", "Ru", "Ru", "Ru", "Si", "Si", "Si", "Zr", "Zr", "Zr", "Zr", "Zr", "Zr", "Si", "Si", "Si", "Ru", "Ru", "Ru", "Si", "Si", "Si", "Ru", "Ru", "Ru", "Zr", "Zr", "Zr"], "cartesian_positions_angstrom": [[5.898, 8.319, -14.554], [5.923, 0.931, -14.456], [5.904, 4.702, -14.355], [3.523, 8.329, -13.998], [3.423, 4.764, -13.898], [3.58, 0.977, -13.946], [1.619, 10.209, -13.493], [1.46, 2.884, -13.079], [1.405, 6.696, -13.003], [0.31, 8.825, -12.724], [0.282, 0.288, -12.623], [3.13, 0.052, -12.529], [5.113, 10.285, -12.301], [4.766, 3.011, -12.286], [4.691, 6.6, -12.157], [0.128, 2.787, -11.468], [0.099, 6.566, -11.375], [2.845, 2.952, -11.289], [2.768, 6.44, -11.209], [4.734, 8.628, -10.926], [4.872, 0.505, -10.732], [2.313, 4.666, -10.338], [0.233, 1.185, -10.18], [0.178, 8.18, -10.127], [2.823, 1.281, -10.13], [2.756, 8.071, -10.043], [5.092, 4.705, -10.047], [1.597, 10.299, -9.84], [4.088, 10.24, -9.656], [1.732, 4.672, -8.476], [6.462, 1.869, -8.26], [6.455, 7.49, -8.227], [3.233, 1.871, -8.224], [3.204, 7.48, -8.185], [4.962, 4.676, -8.129], [4.789, 10.26, -7.898], [1.557, 10.296, -7.809], [1.598, 2.823, -7.63], [0.148, 5.628, -7.61], [4.859, 2.761, -7.568], [3.29, 5.615, -7.569], [6.399, 0.063, -7.427], [4.846, 8.328, -7.457], [1.579, 8.38, -7.418], [3.162, 0.1, -7.334], [-0.035, 0.032, -5.466], [3.22, 11.253, -5.41], [1.613, 2.829, -5.643], [6.524, 5.595, -5.634], [4.856, 2.817, -5.59], [3.256, 5.59, -5.606], [1.613, 8.379, -5.472], [4.857, 8.376, -5.504], [4.842, 10.263, -4.893], [1.581, 10.277, -4.9], [6.482, 1.908, -4.905], [4.894, 4.679, -4.936], [3.228, 1.928, -4.896], [1.642, 4.667, -4.913], [6.47, 7.435, -4.888], [3.236, 7.444, -4.89], [4.858, 10.284, -2.929], [1.619, 10.284, -2.929], [6.478, 1.87, -2.929], [4.858, 4.675, -2.929], [3.239, 1.87, -2.929], [1.619, 4.675, -2.929], [6.478, 7.48, -2.929], [3.239, 7.48, -2.929], [0.0, 0.0, -2.296], [3.239, 11.219, -2.296], [1.619, 2.805, -2.296], [6.478, 5.61, -2.296], [4.858, 2.805, -2.296], [3.239, 5.61, -2.296], [1.619, 8.415, -2.296], [4.858, 8.415, -2.296], [0.0, 0.0, -0.316], [3.239, 11.219, -0.316], [1.619, 2.805, -0.316], [6.478, 5.61, -0.316], [4.858, 2.805, -0.316], [3.239, 5.61, -0.316], [1.619, 8.415, -0.316], [4.858, 8.415, -0.316], [4.858, 10.284, 0.316], [1.619, 10.284, 0.316], [6.478, 1.87, 0.316], [4.858, 4.675, 0.316], [3.239, 1.87, 0.316], [1.619, 4.675, 0.316], [6.478, 7.48, 0.316], [3.239, 7.48, 0.316], [4.858, 10.284, 2.296], [1.619, 10.284, 2.296], [6.478, 1.87, 2.296], [4.858, 4.675, 2.296], [3.239, 1.87, 2.296], [1.619, 4.675, 2.296], [6.478, 7.48, 2.296], [3.239, 7.48, 2.296], [0.0, 0.0, 2.929], [3.239, 11.219, 2.929], [1.619, 2.805, 2.929], [6.478, 5.61, 2.929], [4.858, 2.805, 2.929], [3.239, 5.61, 2.929], [1.619, 8.415, 2.929], [4.858, 8.415, 2.929], [0.031, 0.014, 4.917], [3.219, 11.208, 4.912], [1.639, 2.825, 4.903], [6.476, 5.574, 4.936], [4.844, 2.785, 4.933], [3.206, 5.621, 5.014], [1.592, 8.407, 4.982], [4.886, 8.429, 5.033], [4.878, 10.372, 5.495], [1.608, 10.29, 5.559], [6.518, 1.868, 5.479], [4.845, 4.654, 5.32], [3.174, 1.846, 5.624], [1.545, 4.618, 5.685], [6.497, 7.405, 5.584], [3.233, 7.53, 5.429], [4.909, 8.598, 7.733], [4.518, 2.515, 7.561], [2.761, 5.598, 7.584], [-0.548, 5.676, 8.708], [-0.073, 2.058, 7.478], [1.652, 10.368, 7.584], [1.175, 3.513, 7.932], [1.443, 8.488, 8.142], [4.906, 10.476, 7.542], [3.216, 0.38, 7.744], [3.244, 7.507, 7.965], [6.377, 7.333, 7.628], [4.384, 4.506, 8.174], [2.129, 2.402, 9.278], [0.06, 11.432, 8.24], [3.33, 3.818, 9.988], [3.613, 7.788, 10.305], [0.634, 4.46, 9.894], [0.443, 0.365, 10.168], [4.903, 2.641, 10.528], [4.968, 9.29, 10.55], [5.313, 6.493, 10.5], [2.884, 5.774, 10.732], [1.462, 8.168, 10.129], [0.558, 2.356, 10.904], [0.555, 9.796, 11.208], [0.794, 6.111, 11.356], [2.396, 3.168, 11.717], [3.129, 11.507, 11.807], [4.16, 9.862, 12.544], [4.053, 2.041, 12.506], [4.196, 6.051, 12.586], [-0.293, 7.925, 13.16], [-0.306, 11.638, 13.117], [-0.393, 4.17, 13.072], [2.032, 4.196, 13.617], [2.159, 7.961, 13.5], [2.028, 11.483, 13.635], [2.89, 6.042, 14.966], [2.96, 9.738, 15.001], [2.851, 2.247, 14.942], [4.461, 4.137, 14.956], [4.514, 7.87, 15.002], [4.482, 11.655, 14.997], [0.204, 6.0, 15.001], [0.197, 9.769, 15.042], [0.168, 2.292, 14.982], [2.1, 4.147, 16.399], [2.113, 7.913, 16.396], [2.09, 11.596, 16.43], [-0.368, 4.134, 16.91], [-0.342, 7.889, 16.941], [-0.361, 11.638, 16.935], [4.22, 6.023, 17.413], [4.209, 9.761, 17.429], [4.173, 2.266, 17.375], [0.982, 6.0, 18.356], [0.94, 9.773, 18.45], [0.955, 2.276, 18.398], [2.888, 4.131, 18.845], [2.887, 7.907, 18.904], [2.863, 11.624, 18.877], [5.338, 4.024, 19.349], [5.356, 8.018, 19.409], [5.323, 11.627, 19.413], [-0.328, 6.023, 20.713], [-0.308, 9.792, 20.968], [-0.266, 2.232, 20.91], [1.237, 4.124, 20.77], [1.283, 7.915, 20.884], [1.238, 11.613, 20.851], [3.446, 5.984, 20.749], [3.434, 9.823, 20.844], [3.437, 2.257, 20.763]]}, "structure_relaxed_in_r2scan": {"lattice_angstrom": [[6.478, 0.0, 0.0], [0.0, 11.219, 0.0], [-0.158, -4.186, 36.65]], "species": ["Ru", "Ru", "Ru", "Si", "Si", "Si", "Zr", "Zr", "Zr", "O", "O", "O", "Zr", "Zr", "Zr", "O", "O", "O", "O", "O", "O", "Zn", "Zn", "Zn", "Zn", "Zn", "Zn", "Zn", "Zn", "O", "O", "O", "O", "O", "O", "O", "O", "Zn", "Zn", "Zn", "Zn", "Zn", "Zn", "Zn", "Zn", "O", "O", "O", "O", "O", "O", "O", "O", "Zn", "Zn", "Zn", "Zn", "Zn", "Zn", "Zn", "Zn", "O", "O", "O", "O", "O", "O", "O", "O", "Zn", "Zn", "Zn", "Zn", "Zn", "Zn", "Zn", "Zn", "O", "O", "O", "O", "O", "O", "O", "O", "Zn", "Zn", "Zn", "Zn", "Zn", "Zn", "Zn", "Zn", "O", "O", "O", "O", "O", "O", "O", "O", "Zn", "Zn", "Zn", "Zn", "Zn", "Zn", "Zn", "Zn", "O", "O", "O", "O", "O", "O", "O", "O", "Zn", "Zn", "Zn", "Zn", "Zn", "Zn", "Zn", "Zn", "Zn", "Zn", "Zn", "Zn", "O", "O", "Zn", "Zn", "O", "Zn", "O", "O", "O", "O", "Zn", "Zr", "Zr", "O", "O", "O", "O", "O", "O", "O", "Zr", "Zr", "Zr", "O", "O", "Zr", "Zr", "Zr", "Si", "Si", "Si", "Ru", "Ru", "Ru", "Si", "Si", "Si", "Ru", "Ru", "Ru", "Zr", "Zr", "Zr", "Ru", "Ru", "Ru", "Si", "Si", "Si", "Zr", "Zr", "Zr", "Zr", "Zr", "Zr", "Si", "Si", "Si", "Ru", "Ru", "Ru", "Si", "Si", "Si", "Ru", "Ru", "Ru", "Zr", "Zr", "Zr"], "cartesian_positions_angstrom": [[5.592, 8.13, -14.454], [5.537, 0.662, -14.331], [5.658, 4.65, -14.269], [3.197, 8.234, -13.918], [3.198, 4.583, -13.797], [3.121, 0.83, -13.922], [1.153, 9.942, -13.39], [1.152, 2.9, -12.965], [1.172, 6.437, -12.839], [0.215, 8.271, -12.656], [-0.3, -0.173, -12.494], [2.572, -0.005, -12.489], [4.398, 10.15, -12.164], [4.386, 2.663, -12.104], [4.422, 6.51, -12.136], [-0.176, 2.854, -11.328], [-0.209, 6.183, -11.106], [2.464, 2.804, -11.237], [2.52, 6.388, -11.164], [4.573, 8.366, -10.994], [4.493, 0.873, -10.873], [2.779, 4.571, -10.248], [-0.045, 1.111, -10.194], [0.013, 8.045, -10.174], [2.553, 1.194, -10.057], [2.668, 8.067, -10.053], [5.352, 4.603, -10.225], [1.356, 10.22, -9.82], [3.862, 10.296, -9.487], [1.837, 4.657, -8.448], [6.401, 1.856, -8.228], [6.446, 7.487, -8.177], [3.154, 1.85, -8.186], [3.201, 7.493, -8.18], [5.078, 4.665, -8.243], [4.741, 10.299, -7.826], [1.534, 10.268, -7.734], [1.534, 2.847, -7.645], [0.224, 5.613, -7.658], [4.796, 2.792, -7.623], [3.409, 5.608, -7.622], [6.391, 0.067, -7.412], [4.842, 8.345, -7.46], [1.574, 8.354, -7.403], [3.085, 0.128, -7.249], [-0.048, 0.037, -5.44], [3.202, 11.259, -5.34], [1.593, 2.832, -5.628], [6.548, 5.591, -5.639], [4.836, 2.822, -5.605], [3.293, 5.589, -5.629], [1.619, 8.366, -5.444], [4.86, 8.381, -5.494], [4.833, 10.265, -4.895], [1.559, 10.264, -4.898], [6.459, 1.921, -4.915], [4.923, 4.679, -4.952], [3.216, 1.952, -4.897], [1.672, 4.679, -4.932], [6.47, 7.424, -4.899], [3.247, 7.432, -4.897], [4.858, 10.284, -2.929], [1.619, 10.284, -2.929], [6.478, 1.87, -2.929], [4.858, 4.675, -2.929], [3.239, 1.87, -2.929], [1.619, 4.675, -2.929], [6.478, 7.48, -2.929], [3.239, 7.48, -2.929], [0.0, 0.0, -2.296], [3.239, 11.219, -2.296], [1.619, 2.805, -2.296], [6.478, 5.61, -2.296], [4.858, 2.805, -2.296], [3.239, 5.61, -2.296], [1.619, 8.415, -2.296], [4.858, 8.415, -2.296], [0.0, 0.0, -0.316], [3.239, 11.219, -0.316], [1.619, 2.805, -0.316], [6.478, 5.61, -0.316], [4.858, 2.805, -0.316], [3.239, 5.61, -0.316], [1.619, 8.415, -0.316], [4.858, 8.415, -0.316], [4.858, 10.284, 0.316], [1.619, 10.284, 0.316], [6.478, 1.87, 0.316], [4.858, 4.675, 0.316], [3.239, 1.87, 0.316], [1.619, 4.675, 0.316], [6.478, 7.48, 0.316], [3.239, 7.48, 0.316], [4.858, 10.284, 2.296], [1.619, 10.284, 2.296], [6.478, 1.87, 2.296], [4.858, 4.675, 2.296], [3.239, 1.87, 2.296], [1.619, 4.675, 2.296], [6.478, 7.48, 2.296], [3.239, 7.48, 2.296], [0.0, 0.0, 2.929], [3.239, 11.219, 2.929], [1.619, 2.805, 2.929], [6.478, 5.61, 2.929], [4.858, 2.805, 2.929], [3.239, 5.61, 2.929], [1.619, 8.415, 2.929], [4.858, 8.415, 2.929], [0.013, 0.04, 4.92], [3.261, 11.211, 4.918], [1.643, 2.801, 4.906], [6.483, 5.604, 4.929], [4.86, 2.827, 4.929], [3.163, 5.606, 4.934], [1.554, 8.387, 4.985], [4.855, 8.418, 4.967], [4.91, 10.289, 5.558], [1.612, 10.28, 5.498], [6.509, 1.885, 5.539], [4.834, 4.723, 5.316], [3.217, 1.862, 5.579], [1.538, 4.626, 5.675], [6.415, 7.427, 5.698], [3.221, 7.515, 5.501], [4.957, 8.746, 8.36], [4.485, 2.56, 7.591], [2.867, 5.576, 7.496], [-0.689, 5.762, 8.75], [-0.084, 2.138, 7.533], [1.717, 10.438, 7.509], [1.147, 3.668, 7.964], [1.479, 8.544, 8.056], [4.985, 10.494, 7.584], [3.296, 0.367, 7.647], [3.234, 7.439, 8.173], [6.303, 7.426, 7.758], [4.314, 4.439, 8.32], [2.19, 2.614, 9.271], [0.158, 11.482, 8.22], [3.454, 3.819, 10.186], [3.251, 7.57, 10.341], [0.405, 4.399, 9.84], [0.619, 0.429, 10.123], [4.892, 2.468, 10.618], [4.514, 9.103, 10.394], [5.075, 6.24, 10.653], [2.652, 5.644, 10.919], [1.458, 8.533, 10.039], [0.526, 2.399, 10.784], [1.176, 10.079, 11.417], [0.578, 5.823, 11.506], [2.348, 2.98, 11.776], [3.012, 11.219, 11.774], [4.344, 9.708, 12.457], [4.017, 1.872, 12.588], [4.213, 5.991, 12.768], [-0.115, 7.877, 13.128], [-0.22, 11.615, 13.141], [-0.337, 4.031, 13.169], [2.177, 4.168, 13.702], [2.351, 7.958, 13.498], [2.182, 11.317, 13.756], [2.973, 5.958, 15.258], [3.264, 9.637, 15.032], [2.95, 2.146, 15.05], [4.586, 4.033, 15.075], [4.674, 7.702, 15.068], [4.625, 11.629, 15.048], [0.308, 5.929, 15.048], [0.331, 9.688, 15.087], [0.286, 2.193, 15.074], [2.22, 3.952, 16.512], [2.232, 8.0, 16.481], [2.234, 11.414, 16.517], [-0.24, 4.044, 16.996], [-0.194, 7.831, 17.013], [-0.206, 11.537, 17.005], [4.431, 5.96, 17.583], [4.355, 9.698, 17.539], [4.334, 2.139, 17.478], [1.178, 5.916, 18.37], [1.073, 9.7, 18.584], [1.109, 2.173, 18.465], [3.037, 4.03, 18.918], [3.01, 7.844, 18.984], [3.008, 11.536, 18.988], [5.464, 3.87, 19.412], [5.464, 7.979, 19.497], [5.473, 11.52, 19.512], [-0.271, 5.896, 20.701], [-0.132, 9.65, 21.148], [0.005, 2.173, 20.996], [1.4, 4.158, 20.808], [1.382, 7.688, 20.939], [1.421, 11.495, 20.928], [3.568, 5.917, 20.838], [3.598, 9.748, 20.951], [3.587, 2.178, 20.875]]}}], "notes_on_the_results": {"notes": ["in cells 1 and 2 one or more of the contact's atoms have at least four O neighbours, as in their oxide, which the mixed layer's thickness can miss; the barrier is that of this reacted interface", "in cells 1 and 2 the two interfaces together hold much more O than the semiconductor's formula gives, as the search could add and remove atoms; a real contact with less O to draw on could have another barrier", "at electron barriers under 0.37 eV the Fermi level is inside r²SCAN's own conduction band, whose electrons may hold the barrier up", "in 1 of its 2 cells the two crystals have mixed, so the interface isn't abrupt: the barrier there is that of the mixed layer found, and not of the contact's own crystal and face, and the interface energy includes the heat of that reaction, as far as this thin cell and short search let it go", "the search could add or remove atoms at the chemical potentials given, as if from a reservoir, and the interface energy includes what that gained; had the two crystals been their only source, with pure elements left over, the same cells would give 1.41 J/m², or less if those elements reacted in turn"]}, "run_times": ["structure search with the learned potential PET-MAD, 2 runs (101 to 199 atoms): 488 to 653 s each on 16 vCPUs (AMD EPYC, Intel Xeon).", "r²SCAN relaxation in our DFT code, 2 runs (101 to 199 atoms): 94 to 796 s each on 16 vCPUs (AMD EPYC, Intel Xeon).", "r²SCAN single point in our DFT code (101 atoms): 451 s on 16 vCPUs (AMD EPYC).", "r²SCAN single point in our DFT code (199 atoms): 175 s on 16 vCPUs (Intel Xeon)."]}